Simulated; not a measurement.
{"property": "core-level binding energies and their shifts (XPS)", "surface": "bare Mo(110)", "species": "What this step leaves on the surface.", "step": "Dissociative adsorption, on bare Mo(110): AlHMe₂ monomer dissociates at its bond to H", "equation": "AlHMe₂ → AlMe₂* + H*", "notation": "A star marks what is bound to the surface. Me is methyl. AlHMe₂ arrives as a monomer. Such compounds can form dimers or chains, and the energies leave out what it takes to part those.", "molecules": ["AlHMe₂, hydridodimethylaluminium (DMAH)"], "structure_from": "r²SCAN+rVV10 in our DFT code relaxed it, after a search with a learned potential. In that functional the step's energy is -2.92 eV, where a negative one is downhill. That doesn't show that the step occurs, and the product may have lower forms.", "series": ["Core levels after a step on several surfaces: AlHMe₂ monomer dissociates at its bond to H, changing the surface"], "slab": "The slab was cut from the bulk crystal, with 4 atomic layers. The lowest 2 are held at the bulk's places. Here its cell has 64 Mo, Al, 7 H and 2 C in all, on 1.12 nm², which makes 0.89 of the added species per nm².", "definition": "A binding energy is the energy that takes one electron out of that atom's core shell, with the other electrons relaxed and the nuclei held, as in the main line of an X-ray photoelectron spectrum (XPS). It counts from the Fermi level. For a shift from a gas, the clean face's work function is added. A shift is this line less the other, so that a positive one is a higher binding energy. Its initial-state part is the change in the depth of the shell's Kohn–Sham level without a hole, and its final-state part is the rest, which is negative where the hole is better screened. Satellites, multiplets and vibrations are left out.", "method": "Plane-wave PAW DFT in VASP 6.6.1, in r²SCAN, RPBE and PBEsol, all on that one structure, with a cutoff of 450 eV, real-space projectors, Gaussian smearing of 0.15 eV, a Γ-centred 3×3 mesh, and the Coulomb kernel cut off across the vacuum. The PAW files are Mo_sv, Al_GW, H and C. Each energy is the difference of two self-consistent total energies, with and without the hole (ΔSCF). The hole is spherical and has no spin, and the rest of the core is frozen. The runs have no spin. The electron goes to the Fermi level. Our own classical correction, for a charge and its mirror image with the calculated dipole, takes out the repulsion of the hole's periodic images. Charges are Bader's, from critic2, and count the hole's own. They're only a rough guide to a shift, since a hole makes its atom's basin swell, and the border between two atoms of one element moves easily. So a species' gain of Bader electrons overstates what the hole draws from the slab, most of all where its atom is bonded to the surface. A bond here is a distance within about 0.4 Å of the sum of two covalent radii. For H that is 0.3 Å, so a line's fragment may be named without an H that bridges to the surface.", "scale": "The calculation gives only differences, so each functional is made to match one measured line of each element, which no shift depends on: Al 2p3/2 at 72.7 eV from the Fermi level in aluminium (as given by Preobrajenski et al., 2021); C 1s at 290.84 eV in CH4 gas (as given by Wang and Chong, 2025); Mo 3d5/2 at 227.9 eV from the Fermi level in molybdenum (as given by the X-Ray Data Booklet).", "known_errors": "Our lab check was on faces of metals, clean and with atoms or small molecules. r²SCAN missed 19 measured shifts of the substrate's own top atoms by 0.07 eV on average, or 20% of their mean size (RPBE by 0.06 eV and PBEsol by 0.06 eV), and by 0.1 at most, and had the right sign in 15 of the 15 of 0.2 eV or more. It missed 34 binding energies by 0.20 eV on average, or 0.05% (RPBE by 0.26 eV and PBEsol by 0.27 eV), and by 0.7 at most. In a change of those from one species or surface to another it missed by 0.29 eV, or 23% of the changes' mean size. That met our own marks. It had no case like this one, with such a species on this sort of substrate, so these values' errors may be larger. The scale of Al is set in a metallic crystal, and carries over to other materials less well. On such scales r²SCAN's binding energies of gases were off from measurements by -0.1 to +0.1 eV for Sn, -1.2 to -0.3 eV for Ti, -1.1 to -0.3 eV for Cr, +0.3 to +0.4 eV for Fe and +0.2 to +0.9 eV for Co (at most 0.3%), and no other element was tested. A distance between such a line and another element's has that error too, and shifts between like compounds should be surer. On the molecules by which we chose the PAW files, r²SCAN's shifts differed on average from those of all-electron PySCF, whose whole core relaxes, by 0.15 eV for Al (6%; 6 molecules; 0.09 eV in the final-state part alone), 0.05 eV for C (1%; 10 molecules; 0.03 eV in the final-state part alone) and 0.17 eV for Mo (3%; 4 molecules; 0.04 eV in the final-state part alone). In tests on Al, Cu or Ru, a line moved by 0.02 eV on average and 0.07 at most with the holes twice as far apart, at the same coverage (6 holes, in PBEsol); by 0.01 eV on average and 0.02 at most with a finer k-mesh (6 holes, in PBEsol); by 0.04 eV on average and 0.14 at most with a cutoff of 600 eV and exact projectors (6 holes, in r²SCAN). At the top of a tall species the holes' distance moved one by 0.11 eV. No thicker slab of a metal was tested. No shift of a surface species from a free molecule was checked against measurements, and such a one also has the error of the face's vacuum level. The lines are for this coverage, and include the field of the species in the other cells. In three PBEsol tests outside metals, a quarter of the coverage moved a line by 0.14 to 0.37 eV, or 14 to 27% of the species' change to the vacuum level. A line also depends on its structure: bonds 0.02 Å shorter moved one molecule's Hf 4f by 0.22 eV.", "substrate": {"about": "Its own lines are of a hole in a supercell of 64 atoms of the bulk crystal, at the slab's calculated lattice. The scales' crystals have lattices of their own, so even a pure metal's line can differ a little from the one that sets its scale.", "binding_energy_eV": {"Mo 3d5/2": {"r²SCAN": 227.9, "RPBE": 227.9, "PBEsol": 227.9}}, "clean_face's_work_function_eV": {"r²SCAN": 4.63, "RPBE": 4.45, "PBEsol": 4.74}, "work_function_with_the_species_in_r²SCAN_eV": 4.38}, "lines": [{"line": "Al 2p3/2", "atom": "Al1", "which_is": "Al in C2H6Al, bonded to 2 C, and to 3 Mo of the surface", "atoms_like_it_with_itself": 1, "bond_lengths_ang": {"C": [1.96, 2.09], "surface Mo": [2.69, 2.72, 2.79]}, "height_over_the_clean_face's_outermost_heavy_atom_ang": 2.2, "binding_energy_eV": {"r²SCAN": 72.24, "RPBE": 72.3, "PBEsol": 72.3}, "shifts": [{"from": "free AlHMe2's Al bonded to H and 2 C", "eV": {"r²SCAN": -2.93, "RPBE": -3.0, "PBEsol": -2.74}, "initial-state_part_in_r²SCAN_eV": 0.62, "final-state_part_in_r²SCAN_eV": -3.55}], "in_r²SCAN": {"bader_charge_without_and_with_the_hole_e": [1.74, 0.86], "species'_gain_of_bader_electrons_with_the_hole": 1.6, "correction_for_the_hole's_images_already_included_eV": -0.01}}, {"line": "C 1s", "atom": "C2", "which_is": "C in C2H6Al, bonded to 3 H and Al, and to Mo of the surface", "atoms_like_it_with_itself": 1, "bond_lengths_ang": {"H": [1.09, 1.09, 1.12], "Al": [2.09], "surface Mo": [2.4]}, "height_over_the_clean_face's_outermost_heavy_atom_ang": 2.6, "binding_energy_eV": {"r²SCAN": 283.36, "RPBE": 283.43, "PBEsol": 283.46}, "shifts": [{"from": "free AlHMe2's C bonded to 3 H and Al", "eV": {"r²SCAN": -1.66, "RPBE": -1.77, "PBEsol": -1.55}, "initial-state_part_in_r²SCAN_eV": 1.52, "final-state_part_in_r²SCAN_eV": -3.18}], "in_r²SCAN": {"bader_charge_without_and_with_the_hole_e": [-0.8, -1.4], "species'_gain_of_bader_electrons_with_the_hole": 0.65, "correction_for_the_hole's_images_already_included_eV": -0.02}}, {"line": "C 1s", "atom": "C3", "which_is": "C in C2H6Al, bonded to 3 H and Al", "atoms_like_it_with_itself": 1, "bond_lengths_ang": {"H": [1.09, 1.09, 1.09], "Al": [1.96]}, "height_over_the_clean_face's_outermost_heavy_atom_ang": 3.9, "binding_energy_eV": {"r²SCAN": 283.31, "RPBE": 283.4, "PBEsol": 283.4}, "shifts": [{"from": "free AlHMe2's C bonded to 3 H and Al", "eV": {"r²SCAN": -1.71, "RPBE": -1.8, "PBEsol": -1.61}, "initial-state_part_in_r²SCAN_eV": 0.42, "final-state_part_in_r²SCAN_eV": -2.13}], "in_r²SCAN": {"bader_charge_without_and_with_the_hole_e": [-0.69, -1.35], "species'_gain_of_bader_electrons_with_the_hole": 0.65, "correction_for_the_hole's_images_already_included_eV": -0.13}}, {"line": "Mo 3d5/2", "atom": "Mo4", "which_is": "surface Mo bonded to 10 Mo, and to C and Al of the species", "atoms_like_it_with_itself": 1, "bond_lengths_ang": {"Mo": "2.75 to 3.21", "species C": [2.4], "species Al": [2.72]}, "height_over_the_clean_face's_outermost_heavy_atom_ang": 0.2, "binding_energy_eV": {"r²SCAN": 227.93, "RPBE": 227.88, "PBEsol": 227.89}, "shifts": [{"from": "the substrate's own line", "eV": {"r²SCAN": 0.03, "RPBE": -0.01, "PBEsol": -0.01}, "initial-state_part_in_r²SCAN_eV": 0.17, "final-state_part_in_r²SCAN_eV": -0.14}], "in_r²SCAN": {"bader_charge_without_and_with_the_hole_e": [0.17, -0.3], "correction_for_the_hole's_images_already_included_eV": 0.0}}, {"line": "Mo 3d5/2", "atom": "Mo5", "which_is": "surface Mo bonded to H and 10 Mo", "atoms_like_it_with_itself": 2, "bond_lengths_ang": {"H": [2.02], "Mo": "2.66 to 3.15"}, "height_over_the_clean_face's_outermost_heavy_atom_ang": 0.0, "binding_energy_eV": {"r²SCAN": 227.73, "RPBE": 227.71, "PBEsol": 227.71}, "shifts": [{"from": "the substrate's own line", "eV": {"r²SCAN": -0.17, "RPBE": -0.19, "PBEsol": -0.19}, "initial-state_part_in_r²SCAN_eV": -0.04, "final-state_part_in_r²SCAN_eV": -0.13}], "in_r²SCAN": {"bader_charge_without_and_with_the_hole_e": [0.08, -0.36], "range_of_the_like_atoms'_initial-state_shifts_from_this_one_eV": [0.0, 0.11], "correction_for_the_hole's_images_already_included_eV": 0.0}}, {"line": "Mo 3d5/2", "atom": "Mo6", "which_is": "surface Mo bonded to H and 10 Mo, and to Al of the species", "atoms_like_it_with_itself": 1, "bond_lengths_ang": {"H": [1.9], "Mo": "2.64 to 3.25", "species Al": [2.79]}, "height_over_the_clean_face's_outermost_heavy_atom_ang": 0.0, "binding_energy_eV": {"r²SCAN": 227.6, "RPBE": 227.6, "PBEsol": 227.6}, "shifts": [{"from": "the substrate's own line", "eV": {"r²SCAN": -0.29, "RPBE": -0.29, "PBEsol": -0.3}, "initial-state_part_in_r²SCAN_eV": -0.23, "final-state_part_in_r²SCAN_eV": -0.06}], "in_r²SCAN": {"bader_charge_without_and_with_the_hole_e": [-0.06, -0.52], "correction_for_the_hole's_images_already_included_eV": 0.0}}, {"line": "Mo 3d5/2", "atom": "Mo7", "which_is": "surface Mo bonded to 10 Mo, and to Al of the species", "atoms_like_it_with_itself": 1, "bond_lengths_ang": {"Mo": "2.61 to 3.25", "species Al": [2.69]}, "height_over_the_clean_face's_outermost_heavy_atom_ang": -0.1, "binding_energy_eV": {"r²SCAN": 227.48, "RPBE": 227.48, "PBEsol": 227.48}, "shifts": [{"from": "the substrate's own line", "eV": {"r²SCAN": -0.42, "RPBE": -0.41, "PBEsol": -0.41}, "initial-state_part_in_r²SCAN_eV": -0.34, "final-state_part_in_r²SCAN_eV": -0.08}], "in_r²SCAN": {"bader_charge_without_and_with_the_hole_e": [-0.37, -0.81], "correction_for_the_hole's_images_already_included_eV": 0.0}}], "agreement_of_the_functionals": {"shifts_whose_sign_they_agree_on": 6, "shifts_whose_sign_they_disagree_on": 0, "other_shifts_within_0.1_eV_of_zero_in_one_or_more": 1, "their_mean_span": "0.11 eV, or 10% of the shifts' mean size"}, "clean_face's_top_atoms'_binding_energies_in_r²SCAN_eV": ["Mo bonded to 10 Mo, 0.0 Å deep: 227.71", "Mo bonded to 14 Mo, 2.1 Å deep: 228.03"], "structure": {"about": "In Å, with z along the outward normal. The atoms with lines are numbered, and the rest of the species and the slab's nearest atoms follow.", "cell_ang": [[10.891, 0.0, 0.0], [-3.63, 10.268, 0.0], [0.0, 0.0, 22.0]], "atoms": ["Al1 0.00 0.00 0.00", "C2 1.57 -1.30 0.46", "C3 -0.77 0.49 1.73", "Mo4 1.48 -1.20 -1.94", "Mo5 -3.99 -1.19 -2.13", "Mo6 -1.26 -1.24 -2.16", "Mo7 0.61 1.41 -2.20", "H 1.04 -2.03 1.07", "H 2.13 -0.62 1.10", "H 2.36 -1.89 -0.07", "H -0.04 1.02 2.35", "H -1.64 1.15 1.61", "H -1.09 -0.40 2.27", "H -2.51 -0.37 -1.02", "Mo 1.49 2.67 -4.31", "Mo -0.32 0.06 -4.28", "Mo -2.16 -2.50 -4.30", "Mo -3.06 0.08 -4.28", "Mo -4.88 -2.49 -4.29", "Mo -0.34 3.92 -2.13", "Mo 3.30 1.37 -2.13", "Mo -6.67 -1.19 -2.17", "Mo -0.34 -3.78 -2.15", "Mo -4.89 1.38 -2.15", "Mo -3.04 -3.77 -2.16", "Mo 2.39 -3.80 -2.17", "Mo -2.16 1.37 -2.09", "Mo 0.57 -2.49 -4.28", "Mo 2.39 0.08 -4.28", "Mo -1.25 2.65 -4.28", "Mo 2.37 3.93 -2.16", "Mo -5.79 0.08 -4.28", "Mo -5.77 -3.76 -2.16", "Mo 3.27 -2.47 -4.27"]}, "run_times": ["the ground state of a slab in VASP, in PBEsol and then RPBE and then r²SCAN (74 atoms): 2,982 s on 16 vCPUs (AMD EPYC).", "a core hole of a slab in VASP, in PBEsol and then RPBE and then r²SCAN, 7 runs (74 atoms): 1,876 to 4,271 s each on 16 vCPUs (AMD EPYC, Intel Xeon)."]}